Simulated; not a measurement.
{"formula": "V3AuC2", "space_group": "P6_3/mmc", "property": "orbital make-up of the electronic states", "method": {"name": "r²SCAN, with Löwdin's projections of the states", "program": "our DFT code", "known_error": "In our tests on 61 crystals, our DFT code and VASP agreed within 0.05 eV on a centre and 1 point on a share nine times in ten, but another choice of orbitals often changes a share by 10 to 60% of itself, and typically moves a centre by 0.1 eV, or by 0.3 for an early metal's d and 0.7 for a metal's p."}, "notes": ["Our DFT code projects the states on free atoms' orbitals, made orthogonal by Löwdin's method, and our own script averages over energy, so counts and shares are approximate.", "A shell's centre is the mean energy of the middle 80% of its filled states, over all its element's atoms, and its marks are the means around their 10% and 90% points. Its count includes its share of the bonds, so a formally empty shell has one too.", "Energies are from the Fermi level, and states are counted down to −12 eV, or −17 for V 3d and C 2p. A shell may have gaps between its marks, so its centre is a mean and needn't be a level. Weight in a distant band can pull a mark far out, and the centre too.", "Densities of states are of both spins, and are converged to about 5%, except beside narrow peaks and in dips. Those at the Fermi level are averaged over about 0.1 eV, so beside a steep edge they take in its tail.", "The rest of the states lies in shells that aren't named, such as most elements' outer s, or in no orbital, as between the atoms. Most metals' empty p shells aren't projected on, so their neighbours' counts and shares take in part of that weight.", "These states are calculated without spin–orbit coupling, which would split Au 5d."], "values": {"filled_shells": {"V 3d": {"electrons_per_atom": 3.8, "centre_eV": -3.13, "lower_mark_eV": -7.4, "upper_mark_eV": -0.5}, "Au 5d": {"electrons_per_atom": 9.6, "centre_eV": -4.93, "lower_mark_eV": -6.3, "upper_mark_eV": -3.0}, "C 2p": {"electrons_per_atom": 3.3, "centre_eV": -4.82, "lower_mark_eV": -6.6, "upper_mark_eV": -3.4}}, "states_at_the_fermi_level_per_eV_per_atom": 0.82, "mean_states_per_eV_per_atom_in_ranges_from_the_fermi_level": {"−1.5 to 0 eV": 0.54, "−0.3 to 0 eV": 0.58, "0 to 0.3 eV": 1.06, "0 to 1.5 eV": 0.99}, "shares_at_the_fermi_level_percent": {"V 3d": 84, "Au 5d": 6, "C 2p": 3, "the rest": 6}, "states_at_the_fermi_level_per_eV_per_atom_of_its_element": {"V 3d": 1.37, "Au 5d": 0.3, "C 2p": 0.079}}, "structure": {"cell": {"a": 2.952, "c": 17.971}, "sites": [["V", "2a", 0, 0, 0], ["V", "4f", "1/3", "2/3", 0.1238], ["Au", "2b", 0, 0, 0.25], ["C", "4f", "1/3", "2/3", 0.5691]], "relaxed_in": "r²SCAN", "starting_structure": "a calculated one from the Open Quantum Materials Database"}, "ground_state": {"method": "r²SCAN", "program": "our DFT code", "energy_above_hull_meV_per_atom": 48, "magnetic_order": "none"}, "notes_on_the_results": {"notes": ["Within 1.5 eV of the Fermi level the density of states, per eV and atom and averaged over about 0.1 eV, is highest (1.78) at the upper end of that range. Within 1.5 eV of the Fermi level it is lowest (0.26) at −0.50 eV."]}, "run_times": {"this_property": ["Our DFT code, r²SCAN single point with density of states (12 atoms, 588 k-points, 2,704-point k-mesh for the density of states): 18 s on 16 vCPUs (AMD EPYC)."]}}